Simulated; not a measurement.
{"formula": "BiMgMnO6", "space_group": "P-1", "property": "band gap", "method": {"name": "HSE06, without phonons or spin–orbit coupling, but for the values that name the coupling", "program": "dft", "known_error": "In our tests on 44 magnetic insulators of 3d metals, HSE06 missed the measured gap, mostly an edge of absorption, by 0.7 eV on average, and was usually too wide."}, "notes": ["The least direct gap is taken within one spin.", "HSE06's band edges were sought on its k-mesh, at points where the ground state's bands lie at or near their edges, and where its own levels pointed to a narrower gap. So a place that symmetry doesn't fix is usually taken from those bands, and is only rough.", "HSE06 can hold up moments and open a false gap in a compound that is really a metal, as many with one d electron or a mixed valence are.", "That is with the moments along c, and is only an estimate, since a magnet's band edges may be other states in the two methods.", "Coordinates of k are in the reciprocal axes of the conventional cell.", "The remaining notes are on the crystal's structure and ground state.", "r²SCAN can choose the wrong magnetic order, or give one to a crystal that really has none."], "caution": "The crystal's structure or ground state is in some doubt; see the notes after the results.", "structure": {"cell": {"a": 5.194, "b": 9.063, "c": 9.821, "alpha": 65.13, "beta": 75.72, "gamma": 89.09}, "sites": [["Bi", "2i", 0.1127, 0.4565, 0.7543], ["Bi", "2i", 0.3759, 0.0381, 0.2532], ["Mg", "1a", 0, 0, 0], ["Mg", "1e", 0.5, 0.5, 0], ["Mg", "2i", 0.251, 0.2502, 0.5015], ["Mn", "2i", 0.1382, 0.789, 0.7493], ["Mn", "2i", 0.3726, 0.7112, 0.2508], ["O", "2i", 0.0139, 0.6978, 0.6369], ["O", "2i", 0.0151, 0.6535, 0.37], ["O", "2i", 0.0363, 0.9998, 0.6207], ["O", "2i", 0.2143, 0.8918, 0.8646], ["O", "2i", 0.2275, 0.5831, 0.8687], ["O", "2i", 0.23, 0.2674, 0.1237], ["O", "2i", 0.267, 0.235, 0.8789], ["O", "2i", 0.2785, 0.9163, 0.1303], ["O", "2i", 0.2907, 0.6129, 0.1307], ["O", "2i", 0.4685, 0.8004, 0.3724], ["O", "2i", 0.4735, 0.5026, 0.3807], ["O", "2i", 0.4894, 0.8458, 0.6296]], "relaxed_in": "r²SCAN", "starting_structure": "a calculated one from the Alexandria database"}, "values": {"band_gap_eV": 1.29, "gap_type": "indirect", "valence_top_at": "zone-boundary point k = (0.5, 0.5, 0.5)", "conduction_bottom_at": "near k = (0.09, 0.34, 0.51)", "least_direct_gap_eV": 1.33, "least_direct_gap_at": "near k = (0.09, 0.34, 0.51)", "band_gap_with_spin_orbit_eV": 1.29}, "ground_state": {"method": "r²SCAN", "program": "dft", "energy_above_hull_meV_per_atom": 193, "band_gap_eV": 0.27, "band_gap_with_spin_orbit_eV": 0.27, "magnetic_order": "ferrimagnetic"}, "notes_on_the_results": {"notes": ["Both edges belong to the minority spin.", "Spin–orbit coupling doesn't change the gap in r²SCAN on this structure, and so is taken not to change HSE06's.", "The coupling changes the ground state's gap by at most a third, and on average narrows its direct gaps by under a third of the least one, so the bands are taken not to be inverted by it.", "The remaining notes are on the crystal's structure and ground state.", "The crystal's relaxation began in space group P-31c with 18 atoms in the primitive cell, and didn't keep that symmetry.", "Against the structure on which the magnetic orders were first compared, the lowest one's relaxation strains the crystal by up to 3.4% and shifts atoms by up to 0.14 Å.", "The ground state's band edges weren't searched for again with spin–orbit coupling, so its gap with that may be too wide."]}, "run_times": {"this_property": ["HSE06 single point with band energies (36 atoms, 24 k-points, bands at 7 k-points, spin-polarised): 2.6 min on 16 vCPUs (AMD EPYC)."]}}